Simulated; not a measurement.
{"formula": "Bi12MnO20", "space_group": "C2", "property": "piezoelectric response", "method": {"name": "r²SCAN+U (U = 1.7 eV on Mn), from the Berry phases and stresses of strained cells, the Born charges and the vibrations at Γ, at 0 K, with those charges from Berry phases, and with the electronic permittivity in PBEsol+U (U = 3.9 eV on Mn), in its magnetic order and averaged over that order's domains", "program": "dft", "known_error": "In our tests of r²SCAN on three crystals like wurtzite, d₃₃ was 2 to 20% from the measured one, and a soft crystal's coefficients, or those whose electrons' and atoms' parts largely cancel, can be much further off; none of those tests was on a magnet."}, "notes": ["The coefficients are the independent ones of one structural domain, in Voigt's notation, with x along a and y in the plane of a and b. e is for a held strain, and d for a free crystal.", "The values leave out spin–orbit coupling.", "The remaining notes are on the crystal's structure and ground state.", "In our tests on oxides, the gap in r²SCAN with a U missed measured ones by 0.5 eV on average, and was about as often too wide as too narrow.", "r²SCAN+U can choose the wrong magnetic order, or give one to a crystal that really has none."], "caution": "Some of these results are doubtful; see the notes after them.", "values": {"largest_longitudinal_e_C_per_m2": 1.32, "largest_longitudinal_d_pC_per_N": 26.4, "largest_shear_d_pC_per_N": 48.7, "size_of_hydrostatic_d_pC_per_N": 10.4, "largest_longitudinal_g_mV_m_per_N": 66.0, "largest_thickness_coupling_k2_percent": 5.6, "largest_shear_thickness_coupling_k2_percent": 12.3, "largest_clamped_film_e31f_C_per_m2": 1.58, "largest_harvesting_figure_GPa": 6.1, "e_C_per_m2": {"e14": -0.13, "e16": -0.92, "e21": -1.13, "e22": -0.75, "e23": 0.91, "e25": 0.18, "e34": 1.08, "e36": 0.05}, "d_pC_per_N": {"d14": -8.7, "d16": -38.7, "d21": -24.3, "d22": -9.8, "d23": 23.7, "d25": 3.3, "d34": 43.1, "d36": 6.4}, "elastic_constants_GPa": {"C11": 88.1, "C12": 19.6, "C13": 50.6, "C22": 108, "C23": 34.0, "C33": 104, "C44": 25.4, "C55": 44.0, "C66": 24.5, "C15": 0.7, "C25": -4.0, "C35": 0.5, "C46": -2.5}}, "structure": {"cell": {"a": 14.441, "b": 10.194, "c": 10.191, "beta": 134.83}, "sites": [["Bi", "4c", 0.0167, 0, 0.3354], ["Bi", "4c", 0.019, 0.648, 0.7005], ["Bi", "4c", 0.1744, 0.3089, 0.8511], ["Bi", "4c", 0.1761, 0.1439, 0.1942], ["Bi", "4c", 0.1786, 0.5048, 0.1616], ["Bi", "4c", 0.1881, 0.343, 0.5124], ["Mn", "2a", 0, 0.8256, 0], ["O", "4c", 0.0092, 0.4593, 0.258], ["O", "4c", 0.014, 0.1892, 0.7645], ["O", "4c", 0.0999, 0.9261, 0.0028], ["O", "4c", 0.1093, 0.7437, 0.2239], ["O", "4c", 0.1312, 0.071, 0.6204], ["O", "4c", 0.1351, 0.5761, 0.6473], ["O", "4c", 0.1955, 0.6336, 0.002], ["O", "4c", 0.197, 0.0244, 0.3955], ["O", "4c", 0.2463, 0.3166, 0.3765], ["O", "4c", 0.2457, 0.3399, 0.1115]], "relaxed_in": "r²SCAN+U (U = 1.7 eV on Mn)", "starting_structure": "a measured one from the Crystallography Open Database"}, "ground_state": {"method": "r²SCAN+U", "program": "dft", "energy_above_hull_meV_per_atom": 23, "magnetic_order": "ferromagnetic", "kind_of_order_is_decided_in_this_method": false}, "notes_on_the_results": {"notes": ["Perturbation theory here doesn't take r²SCAN with spin, so the electronic permittivity, on which k² and g rest in part, is PBEsol+U's. HSE06 gave no electronic permittivity. One of its runs stopped before its end. So PBEsol stood in for HSE06, with a U of 3.9 eV on Mn. In our tests PBEsol+U's value was 8 to 34% above HSE06's in seven magnets, and 81% in one with a narrow gap, so it doesn't compare well with another crystal's in HSE06.", "The longitudinal e is largest in size along (x, y, z) = (0.75, 0.67, 0.00), at −1.32 C/m². Of that, −0.11 comes from the electrons with the atoms held, and −1.21 from the atoms' shifts.", "A plate's most nearly longitudinal thickness vibration has a coupling k² of up to 5.6%, with the plate's normal along (x, y, z) = (0.77, 0.63, 0.00). Along it, the static permittivity with the cell held is 40.1, and the stiffness against stretching is 82 GPa. A shear thickness vibration's k² is up to 12.3%, with the normal along (x, y, z) = (−0.50, 0.71, 0.51). Its motion is along (x, y, z) = (0.71, −0.07, 0.70), with an e of 1.07 C/m² in size and a stiffness at zero field of 22.3 GPa. The static permittivity along that normal is 41.7.", "In a film that its substrate holds in the plane, the transverse coefficient e₃₁,f, which is the charge on its faces for a stretch in the plane, is up to 1.58 C/m² in size, with the film's normal along (x, y, z) = (−0.30, 0.43, 0.85). With that normal, e₃₁,f is −1.58 C/m² for a stretch along (x, y, z) = (−0.40, 0.75, −0.52), against −0.46 for one across that. Of the −1.58, −0.19 comes from the electrons with the atoms held, and −1.39 from the atoms' shifts. The harvesting figure e₃₁,f²/ε is up to 6.1 GPa, with the normal along (x, y, z) = (−0.32, 0.42, 0.85), where the film's relative permittivity is 46.5.", "In size, the largest longitudinal d is 26.4 pC/N, along (x, y, z) = (0.78, 0.63, 0.00). The largest voltage coefficient g of a plate with electrodes on its faces, which is d over the free crystal's permittivity, both along its normal, is 66.0 mV m/N, along (x, y, z) = (0.79, 0.61, 0.00). The largest shear coefficient of any cut is 48.7 pC/N in size, with the field along (x, y, z) = (−0.47, 0.72, 0.51), and the shear in a plane that contains the field. The hydrostatic coefficient, which is the polarisation that an equal pressure on all sides gives, is 10.4 pC/N in size. For a field along the polar axis, in whichever sense gives the larger result, the least of the three principal strain coefficients is −23.7 pC/N.", "For comparison, the crystal was relaxed again and calculated wholly in PBEsol, with a U of 3.9 eV on Mn. Its volume there is 2.5% smaller, and its space group is I222. That gives a largest longitudinal e of 0.85 C/m² and d of 17.8 pC/N. That relaxation, and any run in PBEsol with phonons or Berry phases, count in this record's times, but not in its values.", "The remaining notes are on the crystal's structure and ground state.", "An atom of Mn has a shortest bond of 1.75 Å, against 1.91 in the starting structure. So it may have ended in a lower spin state than the real crystal's, and then the structure, moments and gap aren't the real one's.", "The crystal's relaxation began in space group I23 with 33 atoms in the primitive cell, and didn't keep that symmetry.", "The magnetic order is undecided, since the lowest states are too close to rank with confidence. The spins lie 8.8 Å or more apart and hardly couple, so they would be paramagnetic at all but the lowest temperatures.", "The gap depends on the order: in r²SCAN+U and on the same k-points, another state, with opposed spins and no net moment, has a gap that is 0.06 eV wider."]}, "run_times": {"this_property": ["r²SCAN+U finite-difference Γ-point phonons with their ground state (33 atoms, 48 k-points, spin-polarised): 5.2 h on 16 vCPUs (AMD EPYC).", "r²SCAN+U single point with Berry-phase polarisation, 212 runs (33 atoms, spin-polarised): from 5.4 min (4×4×4 k-mesh) to 21 min (5×5×5 k-mesh) on 16 vCPUs, summing to 42 h.", "HSE06 single point (33 atoms, 3×3×3 k-mesh, spin-polarised): 2.2 h on 16 vCPUs (AMD EPYC).", "HSE06 DFPT permittivity and Born charges with their ground state, unfinished (33 atoms, 3×3×3 k-mesh, spin-polarised): 15 h on 32 vCPUs (AMD EPYC).", "PBEsol+U single point, 2 runs (33 atoms, spin-polarised): 33 s (3×3×3 k-mesh) and 2.2 min (96 k-points) on 16 vCPUs (AMD EPYC).", "PBEsol+U single point with band energies, 4 runs (33 atoms, 96 k-points, spin-polarised): from 2.5 min (bands at 36 k-points) to 4.0 min (bands at 121 k-points) on 16 vCPUs (AMD EPYC), summing to 14 min.", "PBEsol+U DFPT permittivity and Born charges with their ground state (33 atoms, 48 k-points, 4×4×4 k-mesh for the field's response in a reduced basis, spin-polarised): 12 min on 32 vCPUs (AMD EPYC).", "PBEsol+U relaxation, 2 runs (33 atoms, spin-polarised): 1.9 min (96 k-points, 2 steps) and 9.6 min (48 k-points, 22 steps) on 16 vCPUs (AMD EPYC).", "PBEsol+U DFPT Γ-point phonons, permittivity and Born charges with their ground state (33 atoms, 48 k-points, 4×4×4 k-mesh for the field's response in a reduced basis, spin-polarised): 4.6 h on 32 vCPUs (AMD EPYC).", "PBEsol+U single point with Berry-phase polarisation, 13 runs (33 atoms, 4×4×4 k-mesh, spin-polarised): 4.3 to 6.2 min each on 16 vCPUs (AMD EPYC), summing to 70 min.", "Together these used 1445 vCPU-hours."]}}